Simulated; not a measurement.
{"formula": "Li3MoBr8", "space_group": "P2", "property": "relaxed structure and formation energy", "method": {"name": "r²SCAN+U+rVV10 (U = 2.7 eV on Mo)", "program": "dft", "known_error": "On oxides and halides with a U in our tests, it missed measured formation enthalpies by 0.03 eV per atom and volumes by 2% on average. Its competing phases and elements may have used any of our builds. Put on one zero, their energies agreed within 0.13 meV per atom in nine of ten, but about one magnetic run in fifty ended in another state."}, "notes": ["A learned potential took the relaxation's first steps, and DFT finished it. No distortion of lower symmetry was looked for, except any that an order of spins or orbitals brings, so the crystal may be unstable against one.", "The hull is built from a list of measured and predicted phases of these elements, in the same method. Most of those were relaxed by a learned potential and then loosely by DFT, which in a few left the potential's cell as it was.", "The energies of the metals with a U, and of O₂, F₂ and Cl₂, each have a shift that is fitted to measured formation enthalpies.", "The states at the Fermi level are averaged over about 0.1 eV.", "A label such as Li1 counts that element's sites, in the structure's order.", "The formation energy is relative to bcc Li, Mo's fitted energy and solid Br₂.", "Our list of phases has no other structure of this formula, so none was compared.", "r²SCAN+U+rVV10 can choose the wrong magnetic order, or give one to a crystal that really has none.", "With a U, an order of the d orbitals can distort a crystal far more than it really does."], "caution": "Some of these results are doubtful; see the notes after them.", "values": {"formation_energy_eV_per_atom": -1.062, "energy_above_hull_meV_per_atom": 104, "band_gap_eV": 0.0, "states_at_fermi_level_per_eV_per_atom": 0.41, "unenhanced_sommerfeld_coefficient_mJ_per_K2_per_mol_of_atoms": 0.97, "density_g_per_cm3": 4.09, "volume_Å3_per_atom": 25.59, "magnetic_order": "ferromagnetic", "kind_of_order_is_decided_in_this_method": false, "net_moment_μB_per_formula_unit": 1.02, "dimensions_of_bonding": 3, "is_polar": true, "nearest_neighbours_Å": {"Mo–Br": 2.49, "Li–Br": 2.52}, "neighbours": {"Li1": "6 Br (2 at 2.56, 2 at 2.60 and 2 at 2.73 Å) [LiBr₆ octahedron, angles 74 to 99°]", "Li2": "6 Br (2 at 2.56, 2 at 2.65 and 2 at 2.97 Å) [LiBr₆ octahedron, uneven bonds, angles 77 to 108°]", "Li3": "6 Br at 2.52 to 2.81 Å [LiBr₆ octahedron, uneven bonds, angles 82 to 95°]", "Li4": "6 Br at 2.62 to 2.75 Å [LiBr₆ octahedron, angles 82 to 99°]", "Mo": "6 Br at 2.49 to 2.59 Å [MoBr₆ octahedron, angles 87 to 93°]", "Br1, Br3, Br4, Br6, Br7 and Br8": "1 Mo at 2.49 to 2.59 Å and 2 Li at 2.60 to 2.97 Å", "Br2": "3 Li (1 at 2.56, 1 at 2.70 and 1 at 2.74 Å)", "Br5": "3 Li (1 at 2.52, 1 at 2.56 and 1 at 2.62 Å)"}, "shortest_distances_of_other_pairs_Å": {"Li–Li": 3.57, "Li–Mo": 3.81}, "lowest_mixture_of_other_formulas": [{"formula": "LiBr", "space_group": "Fm-3m", "share_of_atoms": 0.5, "formation_energy_eV_per_atom": -1.736, "structure_is_from": "the Materials Project"}, {"formula": "MoBr3", "space_group": "R-3", "share_of_atoms": 0.333, "formation_energy_eV_per_atom": -0.895, "structure_is_by_analogy": true}, {"formula": "Br2", "share_of_atoms": 0.167}], "energy_above_that_mixture_meV_per_atom": 104}, "structure": {"cell": {"a": 6.568, "b": 7.732, "c": 12.209, "beta": 97.8}, "sites": [["Li", "1a", 0, 0, 0], ["Li", "1d", 0.5, 0.0638, 0.5], ["Li", "2e", 0.2348, 0.4988, 0.7555], ["Li", "2e", 0.2715, 0.2588, 0.2482], ["Mo", "2e", 0.2722, 0.7612, 0.2515], ["Br", "2e", 0.0872, 0.7596, 0.8652], ["Br", "2e", 0.0928, 0.2648, 0.8911], ["Br", "2e", 0.1361, 0.5254, 0.3688], ["Br", "2e", 0.1459, 0.0008, 0.374], ["Br", "2e", 0.3572, 0.2585, 0.6408], ["Br", "2e", 0.3801, 0.9888, 0.1226], ["Br", "2e", 0.3878, 0.7624, 0.6307], ["Br", "2e", 0.3986, 0.5248, 0.1283]], "relaxed_in": "r²SCAN+U+rVV10 (U = 2.7 eV on Mo)", "before_relaxation": {"source": "a calculated one from the Alexandria database", "space_group": "C222", "cell": {"a": 8.319, "b": 10.447, "c": 8.005}, "sites": [["Li", "2a", 0, 0, 0], ["Li", "4k", 0.25, 0.25, 0.8277], ["Mo", "2d", 0, 0, 0.5], ["Br", "4g", 0, 0.2473, 0], ["Br", "4h", 0, 0.2367, 0.5], ["Br", "8l", 0.2182, 0.0038, 0.7241]]}}, "notes_on_the_results": {"notes": ["The crystal's relaxation began in space group C222 with 12 atoms in the primitive cell, and didn't keep that symmetry.", "Through their 6 Br, Li1 to Li3 each share edges with 2 Li and 2 Mo, and corners with 4 Li (Li–Br–Li 169 to 173°). Through its 6 Br, Li4 shares edges with 4 Li and 2 Mo. Through its 6 Br, Mo shares edges with 6 Li.", "The magnetic order is undecided, since the lowest states are too close to rank with confidence.", "Occupations of the d shells' natural orbitals, out of 1 for each spin, with U = 2.7 eV on Mo: Mo, majority 0.98, 0.92, 0.50, 0.46, 0.45 and minority 0.40 × 2, 0.17, 0.14, 0.13.", "The electrons with a U may settle in several states, and this is the lowest that a search found in this cell. The orbitals with a U have less symmetry than the starting structure, and the atoms were free to follow.", "The crystal comes out as a metal with its U, which suits insulators: a U favours moments, and an order of charges or orbitals that would open a gap can be missed."]}, "run_times": {"relaxation_and_ground_state": ["The learned potential PET-MAD, first guess at the structure, which DFT may not use (12 atoms): 12 s on 4 vCPUs (Intel Xeon).", "r²SCAN+U+rVV10 single point, 11 runs (12 atoms): from 29 s (45 k-points, spin-polarised) to 2.4 min (32 k-points, spin-polarised) on 4 vCPUs (Intel Xeon), summing to 13 min.", "r²SCAN+U+rVV10 single point, 40 runs: from 7 s (12 atoms, 90 k-points, spin-polarised, light settings) to 4.0 min (48 atoms, 80 k-points, spin-polarised) on 16 vCPUs, summing to 31 min.", "r²SCAN+U+rVV10 search for the lowest filling of the orbitals, 2 runs (12 atoms, 8 k-points, spin-polarised, light settings): 3.9 to 5.9 min each on 4 vCPUs (Intel Xeon).", "r²SCAN+U+rVV10 search for the lowest filling of the orbitals (48 atoms, 4 k-points, spin-polarised, light settings): 70 s on 16 vCPUs (AMD EPYC).", "r²SCAN+U+rVV10 relaxation, 9 runs (spin-polarised): from 27 s (12 atoms, 128 k-points, 2 steps) to 12 min (48 atoms, 40 k-points, 18 steps) on 16 vCPUs (Intel Xeon), summing to 34 min.", "r²SCAN+U+rVV10 single point with band energies, 2 runs (24 atoms, 168 k-points, spin-polarised): 1.7 min (bands at 19 k-points) and 2.3 min (bands at 136 k-points) on 16 vCPUs (Intel Xeon).", "Together these used 20 vCPU-hours."]}}